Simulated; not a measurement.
{"material": "amorphous SnO₂", "defect": "N in place of O", "method": "These results are calculated by density functional theory, in the hybrid HSE06 unless a key names another functional. The film is modelled by 6 periodic cells, with no surface, which were chosen from 8 for a low energy and a wide gap. First the learned potential PET-MAD-S 1.6 quenched them from the melt at about 60 K/ps, with springs to keep hot anions from pairing. r²SCAN then aged each by keeping whichever of over 100 local disturbances lowered it, and r²SCAN+rVV10 relaxed it to zero stress. Plain r²SCAN then relaxed its atoms once more. Each site is a random O atom of a cell. The film only relaxes about the defect, and isn't melted or annealed with it, so an impurity that was there during growth may be bonded otherwise. Our plane-wave PAW DFT code relaxed each charge at fixed volume and spin, first in r²SCAN (500 eV) from distorted starts and from the neighbouring charges' structures, and then in HSE06 (450 eV) from the best of those, at the k-point (¼, ¼, ¼), with Γ too for the band edges. Spin–orbit coupling and zero-point motion are left out. Charged cells have Kumagai and Oba's correction, and vertical levels that of Gake et al., both in our own code, with the film's dielectric constants from perturbation theory in r²SCAN, at Γ in one to three of its cells.", "known_error": "In our tests, mostly on vacancies, H and main-group guests in oxides and nitrides, a site's thermodynamic level in HSE06 moved by 0.05 eV in VASP at the same structures (root mean square), by 0.2 in a cell four times as large, and by 0.2 with 60% more starts, which moved a mean of six sites by 0.1. Most hardly moved, and a few by 1 eV or more. Those starts moved HSE06's vertical levels by 0.4 eV, and formation energies in both HSE06 and r²SCAN by 0.2, apart from two sites in Si₃N₄. Where we compared them, HSE06's gaps of such cells lay from about 1.5 eV under measured ones (SiO₂ and AlN) to about 1 over (Nb₂O₅), so whether a level near an edge is in a real film's gap isn't settled.", "check_against_measurements": "In HSE06, eleven vertical levels in amorphous oxides were 0.9 eV from measured absorption, photoemission and detrapping energies (root mean square), which misses our bar of 0.6, though an absorption also has the attraction that these leave out. The error in a change was 1.2 eV, against 2.1 for predicting none. HSE06's thermodynamic levels in two silicate glasses failed against redox potentials in melts: under 80% of pairs were in order, and changes were worse than predicting none. A melt compensates each charge and these cells don't, and the errors follow the defect's charge, by about 1 eV for each unit.", "definitions": "A level is the Fermi level at which two relaxed charges are equal in energy, whatever barrier lies between them. A vertical level keeps the atoms of its first charge, and has no attraction between electron and hole. Each method's edges are its own highest filled and lowest empty levels of the same cell with nothing added. They can be tail states, and they and the film's own traps can lie on the miscoordinated atoms that a fast quench leaves. U is the level at which a charge gains an electron less that at which it loses one. It is given only at sites where every carrier is on or beside the defect, so its mean needn't be the difference of the mean levels. A carrier counts as spread if under about half of it lies in a sphere of 15 atoms' volume. So small a cell can't hold a shallow, hydrogen-like state. A state with no unpaired electron is spin-restricted. Each method has its own state of each charge, which is the lowest that it found, except that one with a spread carrier has to be 0.7 eV lower to count, and one with a carrier trapped elsewhere 0.5 eV. Charges that weren't tried can be lower, as the film itself can trap further carriers. A bond is any contact within 0.45 Å of the covalent radii's sum that no third atom bridges at over 80°. Formation energies have the Fermi level at the method's own valence edge, and exchange atoms with N₂ molecules and O₂ molecules. They leave out what the glass itself gained, where undoing the defect shows a gain. An atom's spin or share is that in its Voronoi cell.", "charges_tried": ["+1", "0", "−1"], "site": "2 of 6", "place_angstrom": [6.39, -0.06, 8.2], "bonds_of_the_O_that_was_there_in_r2scan": "Sn at 1.96, Sn at 2.03, Sn at 2.21 Å", "the_host_cells_atoms_by_number_of_bonds_in_r2scan": {"O": {"2": 4, "3": 56, "4": 10}, "Sn": {"5": 3, "6": 23, "7": 9}}, "structure_before_relaxing_made_from_the_r2scan_host": {"lattice_angstrom": [[10.684, 0.079, 0.091], [0.08, 10.885, -0.534], [0.09, -0.547, 10.943]], "positions_angstrom": {"O1": [8.54, 5.95, 9.54], "O2": [9.64, 9.65, 10.54], "O3": [2.0, 9.59, 6.61], "O4": [3.53, 5.63, 8.74], "O5": [5.87, 1.41, 10.62], "O6": [6.85, 0.11, 1.26], "O7": [3.87, 0.98, 1.04], "O8": [8.91, 6.04, 1.43], "O9": [4.25, 3.49, 10.02], "O10": [4.95, 7.93, 4.09], "O11": [1.84, 1.67, 6.07], "O12": [7.99, 8.51, 0.15], "O13": [8.83, 10.23, 6.67], "O14": [2.06, 0.23, 3.37], "O15": [10.3, 2.63, 3.07], "O16": [9.16, 7.64, 7.23], "O17": [1.13, 5.46, -0.35], "O18": [10.37, 3.08, 8.44], "O19": [6.33, 6.54, 7.89], "O20": [7.32, 1.77, 6.34], "O21": [7.61, 7.57, 5.33], "O22": [5.47, 6.43, 10.62], "O23": [8.42, 0.75, 9.79], "O24": [5.09, 8.65, 7.17], "O25": [8.56, 5.65, 3.9], "O26": [0.25, 7.4, 5.25], "O27": [2.28, 2.73, 3.47], "O28": [2.45, 8.67, 4.12], "O29": [8.01, 2.98, 4.08], "O30": [2.71, 10.86, 9.08], "O31": [10.23, 0.19, 2.75], "O32": [5.16, 9.18, 9.87], "O33": [7.83, -0.03, 3.62], "O34": [2.99, 7.88, 9.74], "O35": [8.17, 4.74, 6.55], "O36": [3.17, 7.04, 6.53], "O37": [9.96, 8.47, 2.33], "O38": [4.56, 3.54, 1.83], "O39": [2.04, 3.08, 0.85], "O40": [3.33, 5.92, 1.43], "O41": [6.21, 5.95, 1.94], "O42": [7.56, 8.81, 8.74], "O43": [4.84, 2.38, 5.44], "O44": [2.49, 4.12, 6.51], "O45": [5.7, 3.92, 7.39], "O46": [1.6, 10.46, 0.39], "O47": [0.34, 8.66, 8.39], "O48": [0.48, 5.07, 2.32], "O49": [5.03, 0.73, 3.43], "O50": [10.56, 10.27, 4.71], "O51": [9.55, 3.29, 11.33], "O52": [2.69, 5.81, 3.93], "O53": [1.7, 7.96, 1.78], "O54": [0.21, 0.35, 8.24], "O55": [5.79, 5.1, 4.61], "O56": [9.85, 1.99, 6.09], "O57": [2.15, 2.53, 8.98], "O58": [0.2, 1.68, 0.08], "O59": [10.86, 7.25, 10.48], "O60": [7.4, 2.97, 1.64], "O61": [6.3, 10.06, 5.16], "O62": [7.15, 8.34, 2.58], "O63": [0.75, 5.83, 7.62], "O64": [4.14, 1.62, 8.04], "O65": [10.81, 4.8, 5.43], "O66": [3.81, -0.05, 5.98], "O67": [7.86, 2.95, 8.66], "O68": [4.33, 9.07, 1.82], "O69": [6.73, 4.84, -0.43], "Sn70": [3.39, 7.47, 2.79], "Sn71": [6.72, -0.47, 10.16], "Sn72": [9.26, 6.26, 5.73], "Sn73": [3.28, 1.38, 4.55], "Sn74": [2.43, 4.4, 2.45], "Sn75": [11.27, 3.11, 10.31], "Sn76": [6.7, 6.65, 3.78], "Sn77": [5.98, 9.79, 3.19], "Sn78": [-0.05, 9.17, 6.4], "Sn79": [3.5, 9.87, 0.16], "Sn80": [9.11, 4.2, 2.53], "Sn81": [7.84, 2.51, 10.61], "Sn82": [1.68, 6.39, 9.24], "Sn83": [3.55, 2.18, -0.57], "Sn84": [7.34, 6.72, 0.41], "Sn85": [6.68, 3.61, 5.5], "Sn86": [8.7, 9.86, 1.45], "Sn87": [0.61, 3.25, 6.6], "Sn88": [1.08, 1.45, 1.98], "Sn89": [4.81, 7.34, 8.83], "Sn90": [10.78, 6.82, 1.3], "Sn91": [2.24, 0.61, 7.71], "Sn92": [4.94, 5.12, 0.56], "Sn93": [7.27, 4.88, 8.37], "Sn94": [0.85, 9.46, 3.05], "Sn95": [3.68, 8.76, 5.74], "Sn96": [0.62, 10.27, 9.58], "Sn97": [3.81, 3.76, 8.0], "Sn98": [8.89, 1.33, 7.81], "Sn99": [5.7, 1.81, 1.82], "Sn100": [1.74, 5.98, 5.78], "Sn101": [5.56, 0.88, 6.69], "Sn102": [9.27, 7.87, 9.33], "Sn103": [7.16, 8.94, 6.75], "Sn104": [9.19, 1.29, 4.32], "N105": [6.39, -0.06, 8.2]}}, "gap_in_hse06_ev": 2.18, "gap_in_r2scan_ev": 1.09, "levels": [{"charges": "+1/0", "above_valence_edge_in_hse06_ev": 2.86, "below_conduction_edge_in_hse06_ev": -0.69, "above_valence_edge_in_r2scan_ev": 1.73, "notes_on_hse06": ["Here it lies above the conduction edge, so charge 0 is at best metastable."]}, {"charges": "0/−1", "above_valence_edge_in_hse06_ev": 1.88, "below_conduction_edge_in_hse06_ev": 0.3, "above_valence_edge_in_r2scan_ev": 1.18, "notes_on_hse06": ["Here neither charge is the lowest anywhere in the gap."]}, {"charges": "+1/−1", "above_valence_edge_in_hse06_ev": 2.37, "below_conduction_edge_in_hse06_ev": -0.2, "above_valence_edge_in_r2scan_ev": 1.45, "notes_on_hse06": ["Here it lies above the conduction edge, so charge −1 is at best metastable."]}], "vertical_levels": [{"from_charge": "0", "to_charge": "+1", "above_valence_edge_in_hse06_ev": 0.05, "below_conduction_edge_in_hse06_ev": 2.13}, {"from_charge": "−1", "to_charge": "0", "above_valence_edge_in_hse06_ev": 0.2, "below_conduction_edge_in_hse06_ev": 1.97}], "u_by_charge_in_hse06_ev": {"0": -0.98}, "states_in_hse06": [{"charge": "+1", "unpaired_electrons": 0, "carriers": "on or beside the defect", "lowest_of_the_charges_tried_at_fermi_levels": "throughout the gap", "formation_energy_in_hse06_ev": 1.94, "formation_energy_in_r2scan_ev": 3.04, "correction_included_in_hse06_ev": 0.04, "bonds_of_the_added_N": "O at 1.44, Sn at 2.12, Sn at 2.18, Sn at 2.22 Å", "new_bonds_between_anions": ["O24–N105 at 1.44 Å"], "unpaired_electrons_tried_in_either_method": [0, 2], "starts": {"HSE06": 1, "r²SCAN": 17}, "largest_force_ev_per_angstrom": 0.038, "relaxed_positions_of_atoms_that_moved_over_0.15_angstrom": {"O1": [8.37, 6.05, 9.58], "O3": [2.02, 9.75, 6.64], "O5": [5.87, 1.36, 10.38], "O6": [7.05, 0.29, 1.21], "O7": [4.01, 0.73, 1.25], "O9": [4.08, 3.42, 10.15], "O10": [4.88, 7.82, 4.23], "O16": [9.02, 7.44, 7.29], "O18": [10.37, 3.06, 8.25], "O19": [6.26, 6.83, 7.81], "O20": [7.23, 1.68, 6.59], "O21": [7.68, 7.43, 5.22], "O23": [8.27, 0.78, 9.6], "O24": [4.66, 9.17, 7.55], "O25": [8.52, 5.35, 3.87], "O26": [0.22, 7.44, 5.4], "O27": [2.25, 2.82, 3.74], "O29": [7.44, 2.39, 4.02], "O30": [2.75, 11.07, 9.25], "O32": [5.25, 9.0, 10.14], "O33": [7.84, -0.27, 3.59], "O35": [8.03, 4.75, 6.47], "O36": [3.21, 7.14, 6.66], "O38": [4.83, 3.17, 1.67], "O39": [2.11, 3.0, 1.11], "O40": [3.45, 5.72, 1.7], "O41": [6.32, 5.68, 1.94], "O42": [7.77, 8.95, 8.81], "O45": [5.63, 4.06, 7.44], "O49": [5.13, 0.57, 3.51], "O51": [9.54, 3.37, 11.1], "O52": [2.53, 5.86, 4.06], "O55": [5.72, 4.92, 4.57], "O56": [9.77, 2.04, 5.96], "O57": [2.08, 2.65, 8.78], "O60": [7.61, 3.06, 1.56], "O61": [6.42, 9.84, 5.17], "O62": [6.98, 8.05, 2.54], "O66": [3.91, -0.17, 5.77], "O67": [7.94, 3.12, 8.6], "O68": [4.29, 8.94, 1.95], "Sn70": [3.34, 7.4, 2.92], "Sn74": [2.25, 4.41, 2.66], "Sn75": [11.24, 3.13, 10.13], "Sn76": [6.68, 6.42, 3.79], "Sn77": [5.97, 9.58, 3.26], "Sn78": [0.03, 9.31, 6.38], "Sn79": [3.49, 9.8, 0.32], "Sn80": [9.18, 4.26, 2.26], "Sn81": [7.73, 2.52, 10.48], "Sn83": [3.78, 2.14, -0.05], "Sn85": [6.55, 3.48, 5.6], "Sn86": [8.77, 9.94, 1.35], "Sn87": [0.71, 3.16, 6.46], "Sn89": [4.77, 7.34, 8.98], "Sn91": [2.31, 0.73, 7.87], "Sn92": [4.96, 4.99, 0.62], "Sn99": [6.22, 1.82, 2.35], "Sn100": [1.75, 6.04, 5.96], "Sn101": [5.55, 0.64, 6.69], "Sn103": [7.4, 8.72, 6.79], "N105": [5.76, -0.89, 8.14]}}, {"charge": "0", "unpaired_electrons": 1, "carriers": "on or beside the defect", "formation_energy_in_hse06_ev": 4.81, "formation_energy_in_r2scan_ev": 4.77, "bonds_of_the_added_N": "Sn at 2.01, Sn at 2.06, Sn at 2.16 Å", "atoms_with_most_spin": [{"atom": "N105", "spin": 0.85}], "unpaired_electrons_tried_in_either_method": [1], "starts": {"HSE06": 1, "r²SCAN": 13}, "largest_force_ev_per_angstrom": 0.02, "relaxed_positions_of_atoms_that_moved_over_0.15_angstrom": {"N105": [6.25, -0.19, 8.2]}}, {"charge": "−1", "unpaired_electrons": 0, "formation_energy_in_hse06_ev": 6.69, "formation_energy_in_r2scan_ev": 5.94, "correction_included_in_hse06_ev": 0.08, "bonds_of_the_added_N": "Sn at 2.00, Sn at 2.08, Sn at 2.17, Sn at 2.18 Å", "unpaired_electrons_tried_in_either_method": [0], "starts": {"HSE06": 1, "r²SCAN": 9}, "largest_force_ev_per_angstrom": 0.037, "relaxed_positions_of_atoms_that_moved_over_0.15_angstrom": {"O3": [2.04, 9.47, 6.72], "O13": [8.92, 10.08, 6.56], "O18": [10.48, 3.55, 8.53], "O20": [7.2, 1.79, 6.09], "O29": [7.95, 3.13, 4.03], "O31": [10.23, 0.25, 2.89], "O36": [3.33, 6.93, 6.36], "O47": [0.19, 8.83, 8.43], "O50": [10.75, 10.15, 4.82], "O54": [0.27, 0.55, 8.33], "O56": [9.72, 1.91, 6.16], "O61": [6.17, 10.04, 5.07], "O63": [0.88, 6.18, 7.62], "O65": [10.79, 4.75, 5.57], "Sn78": [0.01, 8.97, 6.39], "Sn87": [0.52, 3.13, 6.68], "Sn96": [0.5, 10.41, 9.6], "Sn98": [8.48, 1.09, 7.72], "Sn104": [9.06, 1.45, 4.29], "N105": [6.6, 0.07, 8.09]}}]}